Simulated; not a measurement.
{"formula": "ErBi2O4Cl", "space_group": "P4/mmm", "property": "point defect", "of": {"defect": "Sn on Bi's site"}, "method": {"name": "HSE06 supercell at one k-point, with the atoms held where r²SCAN left them after a search in PBEsol, and corrected for its size", "program": "VASP 6.6.1, with our DFT code for the band gap and the permittivities, and pydefect 0.10.1 for the correction"}, "notes": ["Charges from +1 to −1 were calculated, in a supercell of 64 atoms whose images lie 10.9 Å apart. There, at one mean-value k-point, away from Γ, VASP relaxed eight defect structures with PBEsol, and then, with r²SCAN, the best at each charge that the defect held. A relaxation stops, often at its first step in the second functional, once it is predicted to gain under 4 meV more in the first or 8 meV in the second, and that gain is counted. One that runs out of steps may have up to 50 meV left. The size correction (after Kumagai and Oba) uses a static permittivity of 17 to 27 by axis.", "Only the nearest neighbours are listed, so longer bonds may be left out.", "In such a compound of Bi, HSE06's gap may be too wide as well as too narrow, and the levels' depths err with it.", "The remaining notes are on the crystal's structure and ground state.", "Er is calculated as trivalent, with its 4f electrons held in the core, so their moment and levels are left out. Its PAW file is pslibrary's, regenerated with an added f projector that was set by agreement with VASP.", "The gap in r²SCAN is typically 20 to 30% too narrow, by our tests.", "With spin–orbit coupling a gap in r²SCAN is usually too narrow, so it needn't be nearer the real one than the gap without.", "The ground state's values with spin–orbit coupling are our DFT code's without it, plus the changes that VASP finds in r²SCAN, since our DFT code can't add it with our PAW files that hold 4f electrons in the core."], "caution": "The crystal's structure or ground state is in some doubt; see the notes after the results.", "structure": {"cell": {"a": 3.84, "c": 8.956}, "sites": [["Er", "1a", 0, 0, 0], ["Bi", "2h", 0.5, 0.5, 0.2761], ["O", "4i", 0, 0.5, 0.1513], ["Cl", "1b", 0, 0, 0.5]], "relaxed_in": "r²SCAN", "starting_structure": "a measured one from the Crystallography Open Database"}, "values": {"host_band_gap_eV": 2.45, "stable_charges": [1, 0, -1], "transition_levels": [{"charges": "+1/0", "above_valence_band_eV": 1.29, "below_conduction_band_eV": 1.16}, {"charges": "0/-1", "above_valence_band_eV": 1.72, "below_conduction_band_eV": 0.73}]}, "ground_state": {"method": "r²SCAN", "program": "our DFT code", "energy_above_hull_meV_per_atom": 0, "magnetic_order_without_4f_moments": "none"}, "notes_on_the_results": {"notes": ["VASP then ran HSE06 on three of the defect's structures and on the perfect cell, with the atoms held. Those are the states that were stable in r²SCAN or might become so, and the hybrid hasn't tested any other charge. The valence-band top is the perfect cell's highest level, moved by r²SCAN's step from its k-point to the true top, and the gap of 2.4 eV is HSE06's by our DFT code. These values leave out spin–orbit coupling, which narrows the ground state's gap by 0.16 eV. The 4f electrons of Er are held in the core, so any band edge, level or trapping that they would bring is left out.", "As the Fermi level rises through the gap, the defect's charge goes from +1 to 0, then −1. (+1/0) lies 1.29 eV above the valence-band top and 1.16 eV below the conduction-band bottom. (0/−1) lies 1.72 eV above the valence-band top and 0.73 eV below the conduction-band bottom.", "Counting from the valence-band top, the study from r²SCAN's energies, in the same gap, has (+1/0) at 1.26 eV; (0/−1) at 1.73 eV.", "At a charge of −1, it has 4 O at 2.24 Å, where Bi had 4 O at 2.22 Å. At a charge of 0, with one unpaired electron and 49% of the atoms' spin on one Sn, it has 4 O at 2.11 Å, where Bi had 4 O at 2.22 Å. At a charge of +1, it has 4 O at 2.02 Å, where Bi had 4 O at 2.22 Å, and lies 0.4 Å off the site.", "The remaining notes are on the crystal's structure and ground state.", "The ground state's band edges weren't searched for again with spin–orbit coupling, so its gap with that may be too wide."], "on_the_method": {"known_error": "Twenty donors' levels were 0.13 eV from measured ones on average, but the eight deeper than 0.1 eV were 0.3 off and the worst 1.2."}}, "run_times": {"this_property": ["Our DFT code, r²SCAN single point, 2 runs (8 atoms): 7 s (72 k-points) and 8 s (294 k-points) on 4 vCPUs (AMD EPYC).", "Our DFT code, HSE06 single point with band energies (8 atoms, 72 k-points, bands at 2 k-points): 31 s on 16 vCPUs (AMD EPYC).", "Our DFT code, r²SCAN single point with band energies (8 atoms, 128 k-points, bands at 4 k-points): 10 s on 4 vCPUs (AMD EPYC).", "Our DFT code, r²SCAN DFPT Γ-point phonons, permittivity and Born charges with their ground state (8 atoms, 100 k-points, 400-point k-mesh for the field's response in a reduced basis, 1,176-point k-mesh for the sum of the electric susceptibility): 99 s on 16 vCPUs (AMD EPYC).", "pydefect, finite-size charge corrections, 9 runs: 2 to 3 s each on 4 vCPUs (AMD EPYC), summing to 25 s.", "Its runs, timed or not, include those on the perfect crystal, and the semilocal search for the defect's structures."]}}